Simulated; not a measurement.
{"material": "amorphous Si₄₇N₂₅H₁₉C₉ at 2.020 g/cm³", "family": "covalent amorphous films", "design": {"base": "Si", "second": "N", "second_percent": 25, "third": "H", "third_percent": 19, "fourth": "C", "fourth_percent": 9, "packing": 79}, "nominal_atomic_percent": {"C": 9.0, "H": 19.0, "N": 25.0, "Si": 47.0}, "method": "One cell of this glass, which learned potentials quenched from the melt and DFT then relaxed. One cell's values scatter about the glass's. Springs hindered gas molecules from forming while it was hot, and where there is Si they also hinder any O from bonding to C or H. The density is an input. So fast a quench leaves far more dangling bonds than a real film has, and the composition may really crystallise or unmix. VASP then calculated the cells in r²SCAN+rVV10 at one k-point, without spin. A cell counts as relaxed if no force is over 0.15 eV/Å. A learned potential proposes how the ions follow a strain or a field, and directions in which it slides are pinned. That can leave one cell's modulus a fifth too high. The moduli are Voigt's averages, an upper bound. Neighbours are counted within 0.4 Å of the sum of their covalent radii but not across four-membered rings, and their means are over the atoms other than hydrogen. The mean bond length averages each kind of bond's median, and leaves out bonds to hydrogen. The formation energy is from the elements' crystals and molecules, whose runs had their own cutoff and k-meshes, with no correction. The electrons' responses are plain r²SCAN's. The spectrum is of independent electrons on a finer mesh, with the empty bands raised by HSE06's shift. The index is at 633 nm, from ε∞ in a finite field, with that spectrum's dispersion. A defect's absorption can pull a cell's index below √ε∞.", "check_against_measurements": {"summary": "Against measurements on deposited films, at their measured densities, this method's mean error, and its root-mean-square error in a change, were: Young's modulus 15% high and 31% (9 cases, and 4 with no value); index 31% high and 76% (10 cases, and 7 with no value); dielectric constant κ 4% low and 23% (13 cases, and 1 with no value). Over amorphous materials of all sorts, they were 1% high and 2% for 50 bond lengths, and 1% high and 13% for 53 coordination numbers. The index did no better than predicting no change. No formation energy or thermal conductivity was compared.", "properties": {"Young's modulus": {"bar": "missed, with an error in a change of 31%, against a bar of 22% and 143% for predicting no change", "least_change_taken_as_resolved": "37%"}, "dielectric constant κ": {"bar": "missed, with an error in a change of 23%, against a bar of 15% and 40% for predicting no change", "least_change_taken_as_resolved": "27%"}, "mean bond length": {"bar": "missed, with an error in a change of 2.7% among films, against a bar of 2% and 22% for predicting no change", "least_change_taken_as_resolved": "4%"}, "mean coordination number": {"bar": "missed, with an error in a change of 13% (15% among films), against a bar of 10% and 69% for predicting no change", "least_change_taken_as_resolved": "17%"}}, "failed": {"refractive index": "an error in a change of 76%, against a bar of 3.5% and 18% for predicting no change"}}, "atoms_in_the_cell": {"C": 10, "H": 21, "N": 29, "Si": 53}, "density_g_per_cm3": 2.02, "youngs_modulus_gpa": 107.338, "mean_coordination": 3.663, "mean_bond_length_angstrom": 1.922, "formation_energy_ev_per_atom": -0.333, "pressure_gpa": -4.845, "bulk_modulus_gpa": 56.688, "shear_modulus_gpa": 45.313, "hse06_gap_between_levels_at_gamma_ev": 0.972, "failures": ["It gave no response to a field. Its ε∞ was very uneven or far too large, as a level in the gap can make it, and is left out."], "structure_from_the_learned_potential": {"cubic_cell_side_angstrom": 11.873, "positions_angstrom": {"C": [[6.696, 4.431, 3.633], [5.317, 7.101, 4.339], [9.575, 2.476, 10.307], [2.466, 8.077, 8.647], [7.653, 8.465, 6.261], [2.298, 7.017, 4.377], [6.886, 10.14, 8.781], [5.329, 7.657, 8.459], [7.837, 11.769, 5.999], [7.008, 1.252, 8.851]], "H": [[5.299, 8.935, 10.826], [2.991, 3.344, 5.738], [7.386, 0.042, 2.944], [8.073, 4.679, 10.879], [0.037, 4.482, 6.642], [9.446, 4.639, 3.291], [0.282, 11.142, 9.558], [0.168, 0.836, 2.303], [1.171, 4.693, 3.467], [10.405, 11.448, 7.038], [4.782, 2.63, 10.038], [9.78, 0.187, 3.147], [6.172, 5.281, 8.841], [11.21, 8.433, 9.737], [11.313, 9.959, 3.084], [10.253, 1.024, 5.157], [2.052, 1.616, 1.011], [3.803, 4.372, 11.856], [9.363, 9.507, 8.227], [0.959, 4.139, 8.836], [9.26, 6.243, 6.475]], "N": [[8.236, 4.067, 8.229], [8.723, 9.05, 10.726], [9.614, 11.506, 9.822], [6.656, 8.337, 2.105], [6.747, 7.042, 11.115], [3.783, 6.828, 10.966], [5.201, 6.038, 1.449], [11.191, 10.037, 11.744], [9.759, 6.615, 10.929], [11.422, 6.37, 8.412], [6.924, 5.606, 6.305], [3.836, 9.31, 2.714], [8.12, 7.138, 8.559], [11.14, 5.733, 1.244], [2.023, 9.142, 10.997], [3.787, 4.682, 3.471], [1.743, 10.885, 1.197], [8.223, 6.939, 3.942], [9.452, 8.205, 1.462], [8.575, 9.757, 3.721], [0.645, 8.217, 1.474], [9.33, 1.997, 7.42], [5.937, 10.024, 4.555], [8.124, 5.936, 1.415], [6.756, 2.662, 6.16], [11.763, 0.862, 11.561], [2.26, 5.916, 1.426], [0.84, 6.657, 10.975], [8.695, 10.864, 1.03]], "Si": [[3.751, 5.747, 0.495], [0.982, 0.601, 1.095], [8.663, 11.198, 2.726], [9.56, 9.538, 0.332], [5.241, 5.548, 3.127], [3.423, 10.885, 1.883], [6.659, 11.596, 7.585], [11.176, 2.458, 11.259], [2.718, 9.87, 9.517], [3.777, 6.671, 5.481], [5.245, 10.228, 9.91], [2.321, 5.565, 3.147], [0.935, 9.559, 0.401], [11.657, 4.653, 8.09], [2.56, 8.863, 3.915], [10.779, 3.96, 1.112], [11.265, 6.988, 10.038], [11.17, 11.372, 10.619], [3.839, 7.878, 7.472], [6.647, 6.895, 1.018], [7.124, 2.291, 0.775], [3.959, 4.359, 5.237], [6.271, 4.193, 5.471], [5.067, 11.201, 5.655], [6.851, 2.643, 3.044], [7.01, 7.012, 5.231], [7.53, 0.086, 0.229], [0.475, 7.28, 4.904], [8.287, 8.31, 2.809], [8.492, 0.95, 10.106], [3.135, 9.8, 6.026], [5.228, 11.6, 11.749], [9.565, 0.619, 6.402], [0.389, 8.823, 3.136], [6.809, 8.474, 7.927], [5.255, 7.407, 10.23], [0.751, 6.588, 0.86], [7.349, 5.496, 8.0], [6.602, 1.241, 5.082], [5.396, 8.775, 3.354], [9.197, 7.623, 7.032], [8.776, 3.631, 11.646], [5.802, 1.588, 10.365], [9.765, 3.265, 8.582], [7.584, 10.025, 5.147], [2.253, 7.534, 10.376], [8.668, 10.128, 9.408], [8.32, 7.411, 10.347], [9.678, 6.577, 0.819], [1.399, 9.276, 7.619], [8.199, 5.408, 3.103], [7.67, 2.523, 7.615], [11.541, 7.681, 7.143]]}}, "structure_relaxed_by_dft": {"cubic_cell_side_angstrom": 11.873, "positions_angstrom": {"C": [[6.732, 4.46, 3.634], [5.306, 7.134, 4.33], [9.507, 2.458, 10.339], [2.447, 8.214, 8.787], [7.662, 8.489, 6.221], [2.321, 7.062, 4.375], [7.047, 10.194, 8.686], [5.313, 8.088, 8.661], [7.798, 11.82, 5.926], [6.926, 1.219, 8.839]], "H": [[4.973, 8.717, 11.115], [2.988, 3.402, 5.757], [7.6, 0.161, 2.999], [8.043, 4.672, 10.945], [11.687, 4.518, 6.583], [9.507, 4.674, 3.316], [0.284, 11.166, 9.555], [0.296, 0.87, 2.304], [1.183, 4.698, 3.48], [10.368, 11.522, 6.96], [4.546, 2.309, 10.048], [10.035, 0.047, 3.122], [6.039, 5.488, 8.777], [11.206, 8.47, 9.697], [11.342, 10.007, 3.126], [10.196, 1.206, 5.144], [2.14, 1.613, 0.887], [3.797, 4.205, 0.17], [9.524, 9.493, 8.258], [0.9, 4.097, 8.705], [9.289, 6.228, 6.462]], "N": [[8.109, 4.083, 8.31], [8.715, 9.064, 10.718], [9.618, 11.537, 9.85], [6.673, 8.318, 2.093], [6.783, 7.019, 11.129], [3.773, 6.593, 10.921], [5.205, 6.031, 1.449], [11.2, 10.022, 11.719], [9.776, 6.637, 10.924], [11.441, 6.39, 8.416], [6.905, 5.644, 6.299], [3.835, 9.287, 2.518], [8.099, 7.171, 8.54], [11.139, 5.728, 1.258], [2.365, 9.106, 11.389], [3.795, 4.688, 3.475], [1.763, 10.901, 1.11], [8.239, 6.964, 3.939], [9.457, 8.207, 1.449], [8.574, 9.768, 3.704], [0.591, 8.221, 1.563], [9.236, 2.034, 7.452], [5.896, 10.048, 4.503], [8.145, 5.939, 1.43], [6.714, 2.692, 6.172], [11.741, 0.881, 11.585], [2.269, 5.941, 1.443], [0.838, 6.794, 11.032], [8.732, 10.869, 1.038]], "Si": [[3.751, 5.634, 0.528], [1.045, 0.63, 1.054], [8.8, 11.212, 2.741], [9.556, 9.531, 0.318], [5.256, 5.549, 3.14], [3.381, 10.146, 0.994], [6.661, 11.614, 7.534], [11.162, 2.484, 11.22], [2.781, 9.998, 9.626], [3.797, 6.704, 5.527], [5.321, 9.9, 9.625], [2.332, 5.582, 3.172], [0.867, 9.536, 0.474], [11.558, 4.668, 8.056], [2.577, 8.91, 3.858], [10.799, 3.94, 1.187], [11.281, 7.033, 10.035], [11.178, 11.406, 10.621], [3.8, 8.006, 7.538], [6.668, 6.871, 1.027], [7.032, 2.242, 0.769], [3.962, 4.396, 5.242], [6.274, 4.214, 5.446], [5.024, 11.231, 5.641], [7.139, 2.634, 3.074], [7.002, 7.039, 5.202], [7.514, 0.035, 0.27], [0.438, 7.124, 4.907], [8.303, 8.318, 2.804], [8.42, 0.932, 10.1], [3.097, 9.813, 6.052], [5.354, 11.236, 11.541], [9.505, 0.709, 6.358], [0.371, 8.83, 3.238], [6.907, 8.526, 7.908], [5.231, 7.406, 10.385], [0.743, 6.606, 0.912], [7.294, 5.533, 7.994], [6.559, 1.284, 5.037], [5.388, 8.782, 3.294], [9.217, 7.624, 6.98], [8.742, 3.615, 11.714], [5.741, 1.49, 10.411], [9.666, 3.295, 8.624], [7.557, 10.064, 5.102], [2.34, 7.52, 10.478], [8.752, 10.132, 9.378], [8.327, 7.42, 10.347], [9.684, 6.572, 0.817], [1.32, 9.381, 7.735], [8.241, 5.422, 3.126], [7.562, 2.53, 7.653], [11.584, 7.7, 7.127]]}}, "run_times": ["melt and quenches on learned NEPs in LAMMPS, and an anneal on PET-MAD-S 1.6, 6 runs (113 to 115 atoms): 3,259 to 4,030 s each on 4 vCPUs (Intel Xeon).", "r²SCAN+rVV10 relaxation in VASP, 6 runs (113 to 115 atoms): 453 to 2,082 s each on 16 vCPUs (AMD EPYC, Intel Xeon).", "r²SCAN response to a field in VASP, 3 runs (113 to 114 atoms): 1,072 to 2,033 s each on 16 vCPUs (AMD EPYC, Intel Xeon).", "r²SCAN+rVV10 force constants in VASP, 3 runs (113 to 114 atoms): 604 to 1,237 s each on 16 vCPUs (AMD EPYC, Intel Xeon).", "r²SCAN+rVV10 elastic constants in VASP, 6 runs (113 to 115 atoms): 1,033 to 1,972 s each on 16 vCPUs (AMD EPYC, Intel Xeon).", "HSE06 levels in VASP, 4 runs (113 to 115 atoms): 99 to 522 s each on 16 vCPUs (AMD EPYC, Intel Xeon).", "r²SCAN optical spectrum in VASP, 4 runs (113 to 115 atoms): 698 to 906 s each on 16 vCPUs (AMD EPYC).", "r²SCAN response to a field in VASP (again, by damped steps, as the Born charges had missed their sum rule), 2 runs (113 to 114 atoms): 6,945 to 7,298 s each on 16 vCPUs (AMD EPYC).", "r²SCAN response to a field in VASP, with no result: 138 s on 16 vCPUs (AMD EPYC)."]}